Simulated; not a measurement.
{"formula": "ScB2", "space_group": "P6/mmm", "property": "lattice thermal conductivity", "of": {"temperature_K": 300}, "method": {"name": "the phonons' Boltzmann equation with three-phonon, four-phonon and isotope scattering but none by electrons, and wave-like tunnelling between branches, on forces from r²SCAN", "program": "The DFT code, phono3py 4.13 and FourPhonon 1.3, with our own scripts for the force constants", "known_error": "In our test on six metals, against the lattice's part in published calculations that have the electrons' scattering, three came within 15% and three were about 2 to 4 times too high, and four carbides and nitrides that we checked for their high values were 4 to 9 times too high."}, "notes": ["The conductivity is a mean over directions, for the perfect lattice as it is at 0 K, whether or not that survives to this temperature.", "The force constants were fitted to the forces in 78 randomly displaced supercells, without the long-range forces of Born charges, which need a gap.", "In r²SCAN the crystal has no gap, or one of under 0.1 eV. Heat that electrons carry, which is most of a good metal's, is left out, and so is their scattering of phonons. In our test, InAs, InSb and black phosphorus, whose calculated gaps are under 0.1 eV, came within 13% of their measured conductivities. Cu, TiC and θ-TaN came within 15% of the lattice's part in published calculations that have that scattering, but W was 4 times as high. Al was about 2 to 3.5 times as high as published even without it.", "The strongest bonds set the cubic forces' share, which says little of a loosely held atom.", "The carriers' medians are weighted by the heat that each mode carries, and that of the free path needn't be the product of the other two. These medians follow whichever modes still carry the heat, so more scattering can raise them.", "Branches are counted from the lowest at each wavevector.", "The phonons' mesh has 6,137 wavevectors, and a listed mode's share of the heat is that of all its equivalent wavevectors together. The modes nearest Γ also stand for the longer waves that the mesh misses, so their shares, and those of the lowest frequencies, depend on the mesh.", "The grains' walls are taken to scatter every phonon.", "The heat capacity and the diffusivity too are the vibrations' alone.", "The supercells' electrons are smeared by 0.2 eV, which weakens any anomaly that comes from the Fermi surface.", "Wavevectors q are in the reciprocal axes of the conventional cell."], "caution": "Some of these results are doubtful; see the notes after them.", "values": {"conductivity_W_per_m_K": 76, "conductivity_by_axis_W_per_m_K": {"a": 81, "b": 81, "c": 66}, "isotopically_pure_conductivity_W_per_m_K": 86, "conductivity_in_100_nm_grains_W_per_m_K": 32, "lattice_thermal_diffusivity_mm2_per_s": 29, "isochoric_heat_capacity_MJ_per_m3_K": 2.65, "heat_carriers": {"median_free_path_nm": 210, "median_speed_km_per_s": 6.5, "median_lifetime_ps": 30, "percent_of_heat_capacity_that_carries_half_the_heat": 1.3}, "frequency_below_which_heat_is_carried_cm-1": {"50%": 154, "90%": 439}, "percent_of_heat_by_frequency_cm-1": {"0 to 100": 25, "100 to 200": 40, "200 to 300": 21, "300 to 400": 3, "400 to 500": 4, "500 to 600": 5, "over 600": 3}, "percent_of_heat_by_branch": {"1": 28, "2": 23, "3": 37, "4": 2, "5": 3, "6": 4, "7 to 9": 3}, "modes_that_carry_the_most_heat": [{"branch": 3, "at": "q = (1/19, 0, 0)", "equivalent_wavevectors": 6, "frequency_cm-1": 75, "speed_km_per_s": 11, "lifetime_ps": 120, "percent_of_heat": 4.9}, {"branch": 3, "at": "q = (1/19, 0, 1/17)", "equivalent_wavevectors": 12, "frequency_cm-1": 93, "speed_km_per_s": 11, "lifetime_ps": 49, "percent_of_heat": 3.2}, {"branch": 1, "at": "q = (1/19, 0, 1/17)", "equivalent_wavevectors": 12, "frequency_cm-1": 60, "speed_km_per_s": 6.9, "lifetime_ps": 100, "percent_of_heat": 2.7}, {"branch": 3, "at": "q = (1/19, 1/19, 1/17)", "equivalent_wavevectors": 12, "frequency_cm-1": 137, "speed_km_per_s": 10, "lifetime_ps": 47, "percent_of_heat": 2.2}, {"branch": 3, "at": "q = (0, 0, 1/17)", "equivalent_wavevectors": 2, "frequency_cm-1": 57, "speed_km_per_s": 10, "lifetime_ps": 190, "percent_of_heat": 2.0}, {"branch": 3, "at": "q = (1/19, 1/19, 0)", "equivalent_wavevectors": 6, "frequency_cm-1": 126, "speed_km_per_s": 10, "lifetime_ps": 67, "percent_of_heat": 1.7}, {"branch": 3, "at": "q = (1/19, 0, 2/17)", "equivalent_wavevectors": 12, "frequency_cm-1": 133, "speed_km_per_s": 9.9, "lifetime_ps": 41, "percent_of_heat": 1.7}, {"branch": 1, "at": "q = (1/19, 0, 2/17)", "equivalent_wavevectors": 12, "frequency_cm-1": 91, "speed_km_per_s": 6.8, "lifetime_ps": 81, "percent_of_heat": 1.6}], "heat_capacity_weighted_anharmonic_linewidth_percent_of_frequency": 0.45, "cubic_forces_at_classical_thermal_displacements_percent_of_harmonic": 13, "four_phonon_percent_of_heat_carrying_phonons_scattering": 2, "tunnelling_percent_of_conductivity": 0}, "structure": {"cell": {"a": 3.142, "c": 3.526}, "sites": [["Sc", "1a", 0, 0, 0], ["B", "2d", "1/3", "2/3", 0.5]], "relaxed_in": "r²SCAN", "starting_structure": "a measured one from the Crystallography Open Database"}, "ground_state": {"method": "r²SCAN", "program": "dft", "energy_above_hull_meV_per_atom": 0, "magnetic_order": "none"}, "notes_on_the_results": {"notes": ["Its phonons live so long that scattering by electrons, which is left out, may well dominate. So the conductivity may be several times too high, and fall too fast with temperature.", "The conductivity would be 2% higher without four-phonon scattering, and 5% lower in the relaxation-time approximation.", "Our own correction for the longest sound waves, which phono3py's mesh samples poorly, gives 8% of the conductivity.", "A separate calculation of its harmonic spectrum, by frozen waves, found no imaginary mode at its own wavevectors."]}, "run_times": {"this_property": ["Drawing of randomly displaced supercells: 1 s on 4 vCPUs (AMD EPYC).", "r²SCAN single point, 80 runs: from 3 s (18 atoms, 96 k-points) to 33 s (30 atoms, 168 k-points) on 16 vCPUs, summing to 16 min.", "r²SCAN single point, 2 runs (18 atoms, 84 k-points): 9 s each on 4 vCPUs (AMD EPYC).", "phono3py and FourPhonon, phonon Boltzmann transport with three-phonon scattering and randomly sampled four-phonon processes, after a fit of force constants to given forces (3 atoms, 6,137 three-phonon q-points): 5.3 min on 16 vCPUs (Intel Xeon).", "Together these used 5.6 vCPU-hours."]}}